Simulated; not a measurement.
{"film": "amorphous In–Ga–Zn oxide (In:Ga:Zn = 10:1:1)", "defect": "one added H", "method": "Plane-wave PAW DFT in VASP 6.6.1, with the potentials In_d, Ga_d_GW, Zn, O and H, at 450 eV, in a periodic amorphous cell of about 72 metal atoms, made self-consistent at the one k-point (¼, ¼, ¼). Each run begins with a rough one in PBEsol, which in a charged cell gives a BRMIX warning, as it starts from neutral atoms. Every run is a single point at a structure that r²SCAN relaxed in our DFT code, in a cell that a learned potential had quenched. A defect's structure is a minimum from a search about one site. It needn't be the lowest there, nor its charge the stable one. The cell has one defect for about 100 O, and a uniform background cancels any charge. Its O are matched to the perfect film's by the least movement, which also names any vacant site, and a distance from the defect is from the nearest of that site and its H. r²SCAN and LAK are meta-GGAs, and HSE06 is a screened hybrid. A shift is a core electron's binding energy, as XPS sees it, less its element's mean in the perfect cell. An initial-state shift has no hole, and is that of the depth of r²SCAN's 1s level, for the metals too. A shift with the hole comes from the cost in total energy of taking an electron from one atom's O 1s, In 3d, Ga 2p or Zn 2p shell and out of the cell, while the valence electrons relax, without spin, and the atoms and the other core electrons are held. That cost less the 1s level's depth is set against its mean over eight O, or two atoms of that metal, drawn at random from the perfect cell, and the difference is added to the initial-state shift. A defect's cell is aligned with the perfect one on the levels of the half of the atoms that lie furthest from the defect. The atoms described are any hydroxyl's O, the nearest metal to any H on metal and, where electrons are trapped, the nearby metal or pair of metals whose spheres gain most s electrons in r²SCAN. Beside an H, those must also match the metals that hold the electrons in our DFT code. If that leaves no O or no metal, the most changed one is added, which is that within 4 Å whose 1s level the defect moves most, up or down. In, Ga and Zn count as bonded to O within 2.65, 2.35 and 2.5 Å, and to H within 2.45, 2.2 and 2.25, and H to O within 1.3.", "film's_making": "The film is modelled by 7 cubic, periodic and stoichiometric cells of 177 atoms, with no surface and no hydrogen of their own. A learned potential cooled each from a melt, at 30 K/ps from 1,900 to 700 K, at no pressure. Most compositions were cooled more slowly, but those like this one then tend to crystallise. 1 more of this film's cells was dropped for beginning to crystallise. r²SCAN relaxed the cells to zero pressure, though a cube keeps a shear stress of about 1 GPa, and aged them: it put a vacancy (neutral, and +2) or a proton at each O, or a hydride beside each metal atom, relaxed, undid that and relaxed again, and kept any form that was over 0.04 eV lower with no O–O or metal–metal bond. A wider search can still find lower ones. A sputtered or ALD film isn't made so, and its structure may differ.", "known_errors": "An initial-state shift can have the wrong sign beside a defect: in our first 450 or so defects, r²SCAN's hole added 0.4 to 1.0 eV at a hydroxyl, and took 0.3 to 1.0 eV from a metal with trapped electrons, 0.2 ± 0.1 from a hydride's metal and 0.1 ± 0.2 from an O beside a vacancy. Beside a charged defect that was alone, with no free carriers, the shifts would be roughly 0.2 eV higher for each positive charge and lower for each negative one, which can be 100% of them, and that isn't added. The few drawn atoms leave the zero of the shifts with a hole unsure by about 0.04 eV, or 8% of a shift of 0.5 eV. In five defects' cells, a cutoff of 600 eV or four k-points moved r²SCAN's shifts by at most 0.01 eV, or 2% of their mean size. Between gases, such shifts were within about 5% of those of PySCF with all electrons, though each metal had only two or three gases. No larger cell was tried, and no second code has repeated a film.", "lab_check": "Against hydroxyls' measured O 1s shifts in eight crystalline hydroxides and oxyhydroxides, r²SCAN's were 14% (0.16 eV) off on average, mostly too small, which passes our bar of 25%. LAK's and HSE06's were 12% off. In amorphous InGaZnO₄, ZnGa₂O₄ and ZnAl₂O₄, seven separations of O 1s from a metal's line, less the same in that metal's own oxide, were 92% (0.23 eV) off in r²SCAN, which misses that bar, though the sources themselves scatter by 0.1 to 0.3 eV. The shifts of metal–metal bonds in GaSe and InSe had the right sign and were 33% too small, but are too few for a test. No shift at a vacancy or a hydride was checked.", "series": "XPS shifts: added H atoms in amorphous In–Ga–Zn oxide (In:Ga:Zn = 10:1:1)", "cell": {"name": "cell 5, site 78", "atoms_with_no_defect": "In60 Ga6 Zn6 O105", "side_Å": 13.35, "film's_density_g/cm³": 6.57}, "charge": "−1", "hydrogen_is": "a hydroxyl", "atoms_within_4_Å_of_the_defect_or_described_below,_by_their_numbers_in_this_cell,_xyz_in_Å": "H 177: 0.00 0.00 0.00; O 119: 0.21 0.94 -0.15; O 163: -0.66 -1.55 0.94; In 54: -1.56 1.90 0.66; In 37: 2.38 0.95 0.76; In 53: 1.27 -1.51 1.92; Ga 61: 1.40 1.39 -2.04; O 115: 2.54 -0.09 -1.31; Ga 65: -0.79 -2.70 -0.48; O 107: -2.52 1.01 -1.30; O 168: -2.16 -1.74 -1.41; O 138: 0.51 0.08 -3.13; In 51: -1.50 -0.06 -2.80; O 78: 0.65 -2.79 -1.62; O 175: -3.08 0.53 1.37; O 135: 0.06 2.62 -2.35; O 151: -0.86 2.35 2.62; O 139: 2.72 -2.33 0.62; In 39: -2.56 -1.45 2.15; O 75: 2.59 2.48 -0.85; In 34: 1.94 -1.48 -2.81; O 120: -1.21 -0.56 3.52; O 114: -0.85 3.79 0.29; In 25: 0.26 1.11 3.73; In 41: -3.92 -0.47 -0.46", "about_this_form": ["In r²SCAN this form's highest filled level lies over the conduction edge or within 0.3 eV of it, so in a larger cell the band may take its electrons.", "Its H is bonded as at charge +1, and metals nearby trap the two further electrons. Except in Ga-rich films with no In, such forms nearly always lie over their site's form at +1 in HSE06, even with the Fermi level at the conduction edge."], "atoms": [{"line": "O 1s of atom 119", "is": "a hydroxyl's O", "neighbours_(and_how_many_O_each_metal_has)": "In at 2.17 Å (6 O), Ga at 2.28 Å (6 O), In at 2.35 Å (5 O); H at 0.979 Å", "from_the_defect_Å": 0.98, "in_the_perfect_film": "In at 2.08 Å (5 O), In at 2.22 Å (5 O), In at 2.25 Å (5 O), In at 2.36 Å (6 O)", "moved_from_there_Å": 1.63, "initial-state_shift_in_r²SCAN_eV": 0.45, "of_which_the_change_from_the_perfect_film_eV": 0.13, "shift_with_the_hole_eV": {"r²SCAN": 0.98, "LAK": 1.07, "HSE06": 0.91}}, {"line": "In 3d of atom 37", "is": "a metal with a share of the trapped electrons", "neighbours": "O at 2.14, 2.24, 2.24, 2.32 and 2.35 Å; nearest metal In at 2.93 Å", "from_the_defect_Å": 2.67, "in_the_perfect_film": "O at 2.08, 2.11, 2.13, 2.18 and 2.19 Å; nearest metal Ga at 3.08 Å", "moved_from_there_Å": 0.27, "s_electrons_gained_in_r²SCAN": 0.11, "initial-state_shift_in_r²SCAN_eV": 0.23, "of_which_the_change_from_the_perfect_film_eV": -0.12, "shift_with_the_hole_eV": {"r²SCAN": -0.5, "LAK": -0.53, "HSE06": -0.59}}, {"line": "In 3d of atom 53", "is": "a metal with a share of the trapped electrons", "neighbours": "O at 2.11, 2.15, 2.17 and 2.23 Å; nearest metal In at 2.93 Å", "from_the_defect_Å": 2.76, "in_the_perfect_film": "O at 2.07, 2.07, 2.14, 2.20 and 2.22 Å; nearest metal In at 3.19 Å", "moved_from_there_Å": 0.35, "s_electrons_gained_in_r²SCAN": 0.09, "initial-state_shift_in_r²SCAN_eV": 0.34, "of_which_the_change_from_the_perfect_film_eV": 0.28, "shift_with_the_hole_eV": {"r²SCAN": -0.31, "LAK": -0.37, "HSE06": -0.38}}], "other_atoms_within_4_Å": {"columns": "the atom (and its neighbours), its distance from the defect in Å, its initial-state shift in r²SCAN, and the change in that from the perfect film, in eV", "rows": ["O 163 (In2Ga) 1.93 -0.01 0.16", "In 54 (6 O, was 5 O) 2.55 -0.12 -0.34", "Ga 61 (6 O, was 5 O) 2.84 -0.36 -0.25", "O 115 (In3Ga) 2.85 -0.55 -0.59", "Ga 65 (4 O) 2.86 -0.23 0.08", "O 107 (In4) 3.01 0.07 -0.20", "O 168 (In3Ga) 3.11 0.46 -0.03", "O 138 (In2Ga) 3.17 -0.26 -0.18", "In 51 (5 O) 3.18 0.40 -0.16", "O 78 (In2GaZn) 3.29 -0.32 -0.05", "O 175 (In4) 3.42 -0.03 0.03", "O 135 (In2Ga) 3.52 -0.68 -0.36", "O 151 (In3) 3.62 -0.63 0.35", "O 139 (In3Zn, was In3) 3.63 -0.16 -0.12", "In 39 (6 O) 3.64 -0.12 0.22", "O 75 (In3Ga) 3.68 0.02 -0.28", "In 34 (6 O) 3.72 -0.72 -0.24", "O 120 (In4) 3.76 -0.23 0.06", "O 114 (In3) 3.89 -0.70 -0.13", "In 25 (5 O, was 6 O) 3.90 0.21 0.30", "In 41 (6 O) 3.97 0.10 -0.10"]}, "initial-state_shifts_in_r²SCAN_of_the_cell's_104_O_other_than_a_hydroxyl's": {"mean_change_from_the_perfect_film_of_the_13_within_4_Å_eV": -0.1, "greatest_eV": {"here": 0.69, "at_the_same_sites_in_the_perfect_film": 0.67}, "number_over_+0.8_eV": {"here": 0, "at_the_same_sites_in_the_perfect_film": 0}}, "rough_addition_to_the_shifts_beside_the_defect_if_it_were_alone,_with_no_background_or_free_carriers,_as_a_point_charge_in_the_film's_calculated_static_permittivity_eV": -0.17, "mean_seconds_for_one_hole_on_16_vCPUs,_with_the_last_two_starting_from_r²SCAN's_orbitals": {"the start in PBEsol": 294, "r²SCAN": 414, "LAK": 472, "HSE06": 2776}, "run_times": ["r²SCAN ground state, with core levels and field gradients, in VASP, 2 runs (177 to 178 atoms): 629 to 831 s each on 16 vCPUs (AMD EPYC).", "single points with a core hole in r²SCAN, then LAK, then HSE06, in VASP, 3 runs (178 atoms): 3,047 to 4,727 s each on 16 vCPUs (AMD EPYC, Intel Xeon).", "LAK ground state, with core levels and field gradients, in VASP (178 atoms): 1,062 s on 16 vCPUs (Intel Xeon).", "HSE06 ground state, with core levels and field gradients, in VASP (178 atoms): 3,707 s on 16 vCPUs (AMD EPYC)."]}